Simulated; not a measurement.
{"formula": "BaYAgSe3", "space_group": "P2_1/m", "property": "relaxed structure and formation energy", "method": {"name": "r²SCAN+rVV10", "program": "dft", "known_error": "On compounds with a large volume per atom in our tests, it missed measured formation enthalpies by 0.06 eV per atom and volumes by 1.7% on average. Its competing phases and elements may have used one too. Put on one zero, their energies agreed within 0.13 meV per atom in nine of ten, but about one magnetic run in fifty ended in another state."}, "notes": ["A learned potential took the relaxation's first steps, and DFT finished it. No distortion of lower symmetry was looked for, except any that an order of spins or orbitals brings, so the crystal may be unstable against one.", "The hull is built from a list of measured and predicted phases of these elements, in the same method. Most of those were relaxed by a learned potential and then loosely by DFT, which in a few left the potential's cell as it was.", "In our tests the cohesive energies of 22 transition metals missed by 0.4 eV per atom on average, and a compound carries its elements' errors in proportion.", "A label such as Se1 counts that element's sites, in the structure's order.", "r²SCAN+rVV10 puts Cu's and Ag's filled d levels too high, so such a compound's gap is typically 0.6 to 1.1 eV too narrow, and can close."], "values": {"formation_energy_eV_per_atom": -1.808, "energy_above_hull_meV_per_atom": 8, "cohesive_energy_eV_per_atom": 4.78, "band_gap_eV": 1.21, "gap_is_direct": false, "least_direct_gap_eV": 1.3, "density_g_per_cm3": 5.73, "volume_Å3_per_atom": 27.59, "magnetic_order": "none", "dimensions_of_bonding": 3, "is_polar": false, "nearest_neighbours_Å": {"Ag–Se": 2.65, "Y–Se": 2.86, "Ba–Se": 3.26}, "neighbours": {"Ag": "4 Se (1 at 2.65, 2 at 2.71 and 1 at 2.82 Å), 2 Ag at 2.84 Å and 2 Y at 3.41 Å [AgSe₄ tetrahedron, angles 99 to 118°]", "Ba": "7 Se at 3.26 to 3.43 Å", "Y": "6 Se at 2.86 to 2.89 Å and 2 Ag at 3.41 Å [YSe₆ octahedron, angles 85 to 99°]", "Se1": "1 Ag at 2.65 Å, 2 Y at 2.89 Å and 3 Ba (2 at 3.35 and 1 at 3.43 Å)", "Se2": "3 Y (1 at 2.87 and 2 at 2.88 Å) and 2 Ba at 3.26 Å", "Se3": "3 Ag (2 at 2.71 and 1 at 2.82 Å), 1 Y at 2.86 Å and 2 Ba at 3.32 Å"}, "shortest_distances_of_other_pairs_Å": {"Ag–Ba": 3.63}, "lowest_mixture_of_other_formulas": [{"formula": "BaY2Se4", "space_group": "Pnma", "share_of_atoms": 0.467, "formation_energy_eV_per_atom": -2.323, "structure_is_from": "the Materials Project"}, {"formula": "Ba2YAg5Se6", "space_group": "C2/m", "share_of_atoms": 0.467, "formation_energy_eV_per_atom": -1.18, "structure_is_by_analogy": true}, {"formula": "BaSe", "space_group": "Fm-3m", "share_of_atoms": 0.067, "formation_energy_eV_per_atom": -2.395, "structure_is_from": "the Materials Project"}], "energy_above_that_mixture_meV_per_atom": -14}, "measured": ["Measured on BaYAgSe3 (Cmcm): volume 26.36 Å³/atom (diffraction)."], "structure": {"cell": {"a": 8.602, "b": 4.232, "c": 9.459, "beta": 105.95}, "sites": [["Ag", "2e", 0.0858, 0.25, 0.0883], ["Ba", "2e", 0.207, 0.25, 0.7493], ["Y", "2e", 0.6787, 0.25, 0.6587], ["Se", "2e", 0.1033, 0.25, 0.3721], ["Se", "2e", 0.5503, 0.25, 0.3448], ["Se", "2e", 0.7471, 0.25, 0.9718]], "relaxed_in": "r²SCAN+rVV10", "before_relaxation": {"source": "a calculated one from the Alexandria database", "space_group": "P2_1/m", "cell": {"a": 8.727, "b": 4.275, "c": 9.576, "beta": 105.88}, "sites": [["Ag", "2e", 0.0874, 0.25, 0.0903], ["Ba", "2e", 0.2051, 0.25, 0.7485], ["Y", "2e", 0.6778, 0.25, 0.6591], ["Se", "2e", 0.1058, 0.25, 0.3728], ["Se", "2e", 0.5507, 0.25, 0.3459], ["Se", "2e", 0.7488, 0.25, 0.9716]]}}, "notes_on_the_results": {"notes": ["Through its 4 Se, Ag shares edges with 2 Ag, 3 Ba and 2 Y, and corners with 2 Ag (Ag–Se–Ag 103°), 3 Ba and 1 Y. Through its 7 Se, Ba shares faces with 2 Ba, edges with 3 Ag, 2 Ba and 4 Y, and corners with 3 Ag and 6 Y. Through its 6 Se, Y shares edges with 2 Ag, 4 Ba and 4 Y, and corners with 1 Ag and 6 Ba.", "The formation energy is relative to fcc Ag, bcc Ba, hcp Y (ferromagnetic in r²SCAN+rVV10, unlike the real metal; the moments lower that metal by about 40 meV per Y atom) and trigonal Se.", "The crystal lies 8 meV per atom above another structure of this formula, a measured one (COD 1509225) in space group Cmcm. That structure has a formation energy of −1.816 eV per atom and 26.7 Å³ per atom, and is listed with 12 atoms in its primitive cell. On its own mesh of k-points, that structure's gap is 1.6 eV in r²SCAN+rVV10.", "No moments survive from a start with parallel spins.", "The band gap is indirect, from Γ to the zone-boundary point k = (0, 0, 0.5). The least direct gap lies at the zone-boundary point k = (0, 0, 0.5). Here k is in the reciprocal axes of the conventional cell."]}, "run_times": {"relaxation_and_ground_state": ["The learned potential PET-MAD, first guess at the structure, which DFT may not use (12 atoms): 17 s on 4 vCPUs (Intel Xeon).", "r²SCAN+rVV10 single point (12 atoms, 30 k-points, spin-polarised): 27 s on 4 vCPUs (AMD EPYC).", "r²SCAN+rVV10 single point (12 atoms, 120 k-points): 12 s on 16 vCPUs (AMD EPYC).", "r²SCAN+rVV10 relaxation (12 atoms, 30 k-points, 6 steps): 13 s on 16 vCPUs (AMD EPYC).", "r²SCAN+rVV10 single point with band energies (12 atoms, 32 k-points, bands at 72 k-points): 21 s on 16 vCPUs (AMD EPYC).", "r²SCAN+rVV10 single point with band energies (12 atoms, 32 k-points, bands at 13 k-points): 22 s on 4 vCPUs (AMD EPYC).", "Together these used 17 vCPU-minutes."]}}